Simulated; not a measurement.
{"formula": "WMoBeB", "space_group": "Amm2", "property": "orbital make-up of the electronic states", "method": {"name": "r²SCAN, with Löwdin's projections of the states", "program": "our DFT code", "known_error": "In our tests on 61 crystals, our DFT code and VASP agreed within 0.05 eV on a centre and 1 point on a share nine times in ten, but another choice of orbitals often changes a share by 10 to 60% of itself, and typically moves a centre by 0.1 eV, or by 0.3 for an early metal's d and 0.7 for a metal's p."}, "notes": ["Our DFT code projects the states on free atoms' orbitals, made orthogonal by Löwdin's method, and our own script averages over energy, so counts and shares are approximate.", "A shell's centre is the mean energy of the middle 80% of its filled states, over all its element's atoms, and its marks are the means around their 10% and 90% points. Its count includes its share of the bonds, so a formally empty shell has one too.", "Energies are from the Fermi level, and states are counted down to −17 eV. A shell may have gaps between its marks, so its centre is a mean and needn't be a level. Weight in a distant band can pull a mark far out, and the centre too.", "Densities of states are of both spins, and are converged to about 5%, except beside narrow peaks and in dips. Those at the Fermi level are averaged over about 0.1 eV, so beside a steep edge they take in its tail.", "The rest of the states lies in shells that aren't named, such as most elements' outer s, or in no orbital, as between the atoms. Most metals' empty p shells aren't projected on, so their neighbours' counts and shares take in part of that weight.", "These states are calculated without spin–orbit coupling, which would split W 5d."], "structure": {"cell": {"a": 3.164, "b": 3.171, "c": 8.605}, "sites": [["W", "2a", 0, 0, 0], ["Mo", "2b", 0.5, 0, 0.2961], ["Be", "2a", 0, 0, 0.7116], ["B", "2b", 0.5, 0, 0.5806]], "relaxed_in": "r²SCAN", "starting_structure": "a calculated one from the Alexandria database"}, "values": {"filled_shells": {"W 5d": {"electrons_per_atom": 4.8, "centre_eV": -3.7, "lower_mark_eV": -7.0, "upper_mark_eV": -1.2}, "Mo 4d": {"electrons_per_atom": 5.2, "centre_eV": -3.33, "lower_mark_eV": -6.3, "upper_mark_eV": -0.9}, "B 2p": {"electrons_per_atom": 2.5, "centre_eV": -4.71, "lower_mark_eV": -7.3, "upper_mark_eV": -2.6}}, "states_at_the_fermi_level_per_eV_per_atom": 0.39, "mean_states_per_eV_per_atom_in_ranges_from_the_fermi_level": {"−1.5 to 0 eV": 0.24, "−0.3 to 0 eV": 0.34, "0 to 0.3 eV": 0.38, "0 to 1.5 eV": 0.42}, "shares_at_the_fermi_level_percent": {"Mo 4d": 49, "W 5d": 39, "B 2p": 6, "the rest": 6}, "states_at_the_fermi_level_per_eV_per_atom_of_its_element": {"W 5d": 0.61, "Mo 4d": 0.77, "B 2p": 0.088}}, "ground_state": {"method": "r²SCAN", "program": "our DFT code", "energy_above_hull_meV_per_atom": 0, "magnetic_order": "none"}, "notes_on_the_results": {"notes": ["Within 1.5 eV of the Fermi level the density of states, per eV and atom and averaged over about 0.1 eV, is highest (0.50) at +1.25 eV. Within 1.5 eV of the Fermi level it is lowest (0.15) at −1.10 eV."]}, "run_times": {"this_property": ["Our DFT code, r²SCAN single point with density of states (4 atoms, 1,584 k-points, 10,164-point k-mesh for the density of states): 9 s on 16 vCPUs (AMD EPYC)."]}}